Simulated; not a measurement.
{"formula": "MnPd3Cu", "space_group": "C2/c", "property": "magnetic ground state among collinear orders", "method": {"name": "r²SCAN", "program": "dft", "known_error": "On metals of V to Ni other than oxides and halides in our tests, it told rightly whether a magnet has a net moment or is an antiferromagnet in 82 of 96, made strong magnets' net moments 14% too large on average, and gave moments to 13 of 22 that have no magnetic order. Its competing phases and elements may have used any of our builds. Put on one zero, their energies agreed within 0.13 meV per atom in nine of ten, but about one magnetic run in fifty ended in another state."}, "notes": ["The moments are spins alone, and a site's is that within a sphere whose radius is about 0.4 of its atom's shortest bond.", "A label such as Pd1 counts that element's sites, in the structure's order.", "Plain r²SCAN's moments in the antiferromagnetic metals that we tested were about right where the measured ones are large, but 1 to 2 μB too high where those are about 2 μB or less. Plain r²SCAN also gives moments, small or large, to many metals that have no magnetic order."], "caution": "Some of these results are doubtful; see the notes after them.", "structure": {"cell": {"a": 4.591, "b": 14.01, "c": 4.586, "beta": 104.76}, "sites": [["Mn", "4e", 0, 0.1505, 0.25], ["Pd", "4e", 0, 0.5531, 0.25], ["Pd", "4e", 0, 0.7487, 0.25], ["Pd", "4e", 0, 0.944, 0.25], ["Cu", "4e", 0, 0.3514, 0.25]], "relaxed_in": "r²SCAN", "starting_structure": "a calculated one from the Alexandria database"}, "values": {"magnetic_order": "antiferromagnetic", "kind_of_order_is_decided_in_this_method": true, "net_moment_μB_per_formula_unit": 0.0, "site_moments_μB": {"Mn": [4.12, -4.12], "Pd1": [0.03, -0.03]}, "list_of_orders": [{"order": "spins opposed in half of the Mn–Mn pairs at 3.97 Å, 2/3 at 4.56 Å and 3/4 at 4.85 Å", "energy_meV_per_magnetic_atom": -45}, {"order": "spins opposed in 1/4 of the Mn–Mn pairs at 3.97 Å, 3/4 at 4.56 Å and half at 4.85 Å", "energy_meV_per_magnetic_atom": -44}, {"order": "the ground state's order (spins opposed in none of the Mn–Mn pairs at 3.97 Å, all at 4.56 Å and half at 4.85 Å)", "energy_meV_per_magnetic_atom": -43}, {"order": "spins opposed in half of the Mn–Mn pairs at 3.97 Å, half at 4.56 Å and half at 4.85 Å", "energy_meV_per_magnetic_atom": -38}, {"order": "spins opposed in all of the Mn–Mn pairs at 3.97 Å, 2/3 at 4.56 Å and half at 4.85 Å", "energy_meV_per_magnetic_atom": -32}, {"order": "parallel spins", "energy_meV_per_magnetic_atom": 0}]}, "ground_state": {"method": "r²SCAN", "program": "dft", "energy_above_hull_meV_per_atom": 31}, "notes_on_the_results": {"notes": ["By their coarse meshes of k-points, the list's energies can be several meV off.", "Spins are parallel out to 3.95 Å, and opposed in all of the Mn–Mn pairs at 4.59 Å and in half at 4.80 Å.", "This is the lowest state found from 12 collinear starts. The list's distances and energies, per Mn, are from rougher runs with fewer k-points, on the structure relaxed from parallel spins. With the two compared states relaxed and with the full k-points, this state lies 51 meV per Mn below parallel spins. The order that is lowest in the list has no final run to set against this one, so the pattern of the opposed spins is in doubt. The list leaves out further states, from −37 up.", "By our own fit to the orders' energies, the couplings compete. So a non-collinear order, which this search leaves out, is likely to be lower."]}}